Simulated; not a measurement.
{"material": "amorphous SiO₂/largely crystalline HfO₂ with an oxide layer of 50% Cs and 50% Sc", "family": "dipole layers between amorphous silica and largely crystalline hafnia", "design": {"dopant": "Cs", "codopant": "Sc", "share": 50}, "added_cations_1e14_per_cm2": {"Cs": 3.63, "Sc": 3.63}, "method": "Learned potentials made this structure. NEP89 quenched the two films, and PET-MAD relaxed them, and then, with every mass set to 25 u, melted the middle of the stack at 5000 K, held it at 3200 K for 4.5 ps, cooled it to 1400 K in 9 ps and then to 100 K, and relaxed it. r²SCAN at 500 eV (PAW, Γ point, dipole correction) then relaxed it for up to 12 steps, towards 0.12 eV/Å. Atoms tagged 0 stayed where the potentials put them, and those tagged 2 moved as one body. The undoped stacks' and crystalline oxides' values were calculated beforehand in the DFT code, with the same PAW files. A threshold shift is the vacuum step of a blank, which is the same stack with a layer of HfO₂, less this stack's.", "check_against_measurements": "This method missed its check: for six elements, differences between mean shifts were 0.32 V off, where 0.25 was allowed and predicting no change gives 0.44. That supports a large change's direction, and not its size. The other quantities are unchecked. No measured shift was compared for Cs. Measured with Sc alone, in other stacks: −0.05 V for a whole film of its oxide, with fixed charge taken out (Adachi et al., ECS Transactions 11(4), 157, 2007).", "limits": "There is no silicon channel, gate metal or fixed charge, and the layer was put at the interface by hand. The potentials have no explicit long-range electrostatics. PET-MAD's energies favour large dipoles more than r²SCAN's do, so it probably exaggerates differences between layers. The slab's free faces can set its gap. The melt's height is fixed by an assumed volume for each oxide, which the added thickness mostly repeats.", "note": "This is one small glass. Its step scatters from glass to glass by 0.6 to 1.2 V, depending on the layer, so only the mean of many is a prediction. A state's shares are as the DFT code divides it among the atoms, and another division would give other shares.", "zero_of_the_shifts": "The blank only adds HfO₂ to HfO₂, which should shift nothing, yet its vacuum step lies 0.26 ± 0.05 V from that of the stack with no layer, for an unknown cause. So the zero of these shifts is unsure by about that much, and those from the blank were mostly more negative than the measured ones.", "threshold_shift_of_all_cells_V": {"mean": -1.004, "standard_error": 0.094, "cells": 127, "mean_from_the_stack_with_no_layer": -0.738}, "r2SCAN": {"vacuum_step_hafnia_less_silica_eV": -0.589, "slab_gap_eV": 4.037, "highest_filled_state_shares": {"O": 0.95, "Si": 0.01, "Hf": 0.03, "Cs": 0.0, "Sc": 0.01}, "lowest_empty_state_shares": {"O": 0.61, "Si": 0.36, "Hf": 0.0, "Cs": 0.03, "Sc": 0.0}, "threshold_shift_V": -0.956, "largest_force_left_eV_per_angstrom": 0.104, "dopants": {"Cs": {"effective_coordination_number": 7.36, "oxygen_bond_angstrom": 3.195, "share_of_its_oxygens_on_Si": 0.75, "share_of_its_oxygens_on_Hf": 0.38}, "Sc": {"effective_coordination_number": 5.07, "oxygen_bond_angstrom": 2.091, "share_of_its_oxygens_on_Si": 0.41, "share_of_its_oxygens_on_Hf": 0.64}}, "Si_O_Si_bridges": 41, "oxygens_on_one_Si": 14, "O_O_bonds": 0}, "structure_from_the_learned_potentials": {"cell_angstrom": [10.5, 10.5, 30.0], "elements": "O Si Si Si O O O Si O O O O O O O Si O O Si Si O O Si O O Si O O Si O Si O Si O Si O O O Si O O O O O Si Si O O O Si O O O O Si O O Si O O O O O Si O Si O Si Si Si O O O O O Hf O Hf O O Hf Hf Hf Hf Hf O O O Hf O O O O Hf O Hf O O O O O O O O O O O O O Hf O Hf Hf O Hf Hf O O O O Hf Hf O O O Hf O O Hf O Hf Hf Hf O O O Hf O O O O Hf O O Cs Sc O O O Cs O Sc O Sc O Cs O Sc Cs O", "tags": "1110101001101010110001001000111010000111111011110110101010000101001110101111211111112121212222212212122212221221222111112111222111222211221221211111111111111111", "positions_angstrom": [[2.175, 9.532, 12.165], [5.601, 9.487, 10.229], [2.279, 9.345, 10.559], [6.634, 8.382, 7.614], [4.242, 0.389, 12.817], [3.826, 2.789, 8.928], [0.316, 3.15, 14.973], [9.465, 2.589, 8.381], [0.504, 2.255, 7.917], [7.658, 7.057, 12.911], [1.23, 8.076, 10.328], [0.215, 10.23, 7.875], [6.515, 8.994, 11.51], [9.564, 5.928, 6.194], [6.526, 1.554, 12.526], [0.152, 10.073, 6.239], [9.819, 2.859, 10.011], [6.387, 6.758, 10.539], [8.408, 1.641, 5.944], [4.251, 2.934, 7.389], [5.741, 6.997, 7.615], [2.494, 10.103, 14.758], [5.97, 5.375, 7.536], [7.142, 5.053, 6.473], [3.915, 9.052, 10.18], [5.689, 0.572, 6.207], [8.088, 7.968, 7.07], [10.138, 7.206, 8.504], [9.874, 3.615, 13.715], [0.208, 3.767, 12.339], [5.978, 5.179, 10.492], [8.391, 1.663, 7.579], [3.529, 3.545, 10.334], [6.766, 9.087, 9.056], [2.854, 0.858, 6.252], [1.548, 0.157, 5.58], [4.211, 0.313, 5.537], [1.54, 0.255, 10.0], [10.358, 7.153, 10.079], [5.98, 8.339, 18.743], [4.319, 4.973, 10.475], [7.397, 0.875, 14.953], [1.911, 3.713, 10.392], [4.683, 4.481, 7.089], [7.452, 7.605, 11.456], [2.682, 0.173, 13.26], [5.922, 5.975, 14.799], [8.779, 2.438, 13.42], [3.076, 2.492, 6.327], [7.232, 2.108, 13.883], [0.05, 5.577, 10.468], [6.43, 4.784, 8.972], [8.993, 7.772, 10.777], [9.149, 4.119, 7.985], [5.989, 6.872, 16.111], [2.651, 0.53, 7.862], [1.742, 1.469, 13.281], [9.586, 7.378, 6.971], [9.504, 0.503, 5.546], [8.792, 3.213, 5.546], [6.974, 1.133, 5.356], [4.166, 2.609, 11.492], [6.045, 9.573, 6.701], [5.104, 1.334, 11.819], [5.433, 1.809, 7.243], [8.686, 4.574, 6.491], [6.527, 3.382, 14.462], [8.652, 0.667, 15.998], [0.347, 3.99, 10.765], [1.196, 0.878, 8.496], [6.665, 4.478, 11.727], [10.424, 8.464, 6.074], [1.408, 2.536, 20.948], [3.26, 5.112, 18.866], [1.398, 7.888, 20.969], [3.256, 3.869, 20.487], [10.16, 1.247, 22.829], [3.145, 8.962, 20.509], [8.338, 8.224, 20.79], [1.072, 5.238, 17.338], [1.328, 1.47, 19.127], [8.446, 1.658, 19.059], [1.558, 6.365, 18.919], [4.816, 6.438, 19.151], [6.66, 5.026, 24.217], [3.103, 7.703, 18.922], [4.911, 8.978, 24.582], [4.717, 10.313, 20.496], [4.911, 7.61, 23.112], [8.138, 10.009, 16.998], [3.155, 3.775, 22.632], [6.659, 6.493, 22.823], [10.163, 3.775, 22.635], [10.159, 5.024, 24.22], [3.157, 1.246, 22.826], [8.425, 6.312, 18.434], [4.907, 3.728, 24.582], [1.412, 8.974, 24.583], [4.917, 2.599, 21.031], [10.158, 6.494, 22.827], [7.059, 0.246, 19.511], [1.412, 3.727, 24.594], [1.409, 0.917, 24.644], [8.409, 0.921, 24.643], [4.923, 6.261, 17.148], [8.406, 6.172, 24.641], [6.666, 3.773, 22.634], [4.91, 0.919, 24.636], [8.505, 2.612, 20.923], [4.91, 2.36, 23.111], [6.667, 9.023, 22.628], [10.167, 4.007, 20.652], [1.409, 7.609, 23.109], [1.408, 6.171, 24.641], [8.41, 7.611, 23.109], [10.438, 3.666, 16.938], [1.342, 5.122, 20.479], [1.288, 1.923, 17.137], [9.949, 0.347, 19.527], [6.648, 2.768, 18.981], [10.16, 10.271, 24.215], [6.221, 9.536, 17.171], [3.268, 2.308, 19.086], [5.091, 0.583, 17.493], [3.161, 6.495, 22.827], [6.662, 10.274, 24.213], [10.162, 9.023, 22.628], [1.935, 10.186, 19.599], [6.512, 9.103, 20.532], [10.223, 7.414, 18.802], [1.409, 2.362, 23.118], [8.412, 2.364, 23.116], [3.159, 10.27, 24.213], [8.415, 3.729, 24.593], [8.878, 1.966, 16.982], [4.916, 7.768, 20.979], [3.158, 5.023, 24.218], [6.663, 1.245, 22.824], [8.769, 5.266, 20.266], [4.911, 6.171, 24.644], [8.413, 8.977, 24.585], [5.133, 1.416, 19.325], [3.159, 9.022, 22.626], [8.892, 4.815, 17.339], [9.989, 7.619, 15.064], [10.204, 8.919, 20.315], [5.459, 0.588, 10.404], [6.672, 5.702, 19.135], [9.137, 4.959, 14.132], [4.158, 3.589, 16.187], [9.968, 0.22, 15.196], [1.206, 1.127, 15.226], [7.463, 7.142, 16.814], [6.701, 4.171, 20.514], [5.516, 8.419, 15.736], [9.522, 0.173, 11.849], [10.239, 2.956, 18.925], [7.205, 5.136, 13.583], [4.122, 7.508, 13.254], [4.869, 5.082, 20.745]]}, "structure_after_r2SCAN": {"cell_angstrom": [10.5, 10.5, 30.0], "elements": "O Si Si Si O O O Si O O O O O O O Si O O Si Si O O Si O O Si O O Si O Si O Si O Si O O O Si O O O O O Si Si O O O Si O O O O Si O O Si O O O O O Si O Si O Si Si Si O O O O O Hf O Hf O O Hf Hf Hf Hf Hf O O O Hf O O O O Hf O Hf O O O O O O O O O O O O O Hf O Hf Hf O Hf Hf O O O O Hf Hf O O O Hf O O Hf O Hf Hf Hf O O O Hf O O O O Hf O O Cs Sc O O O Cs O Sc O Sc O Cs O Sc Cs O", "tags": "1110101001101010110001001000111010000111111011110110101010000101001110101111211111112121212222212212122212221221222111112111222111222211221221211111111111111111", "positions_angstrom": [[2.145, 9.497, 12.168], [5.576, 9.453, 10.234], [2.256, 9.313, 10.566], [6.634, 8.382, 7.614], [4.144, 0.409, 12.859], [3.826, 2.789, 8.928], [0.169, 3.033, 15.058], [9.465, 2.589, 8.381], [0.504, 2.255, 7.917], [7.581, 7.021, 12.934], [1.19, 8.056, 10.34], [0.215, 10.23, 7.875], [6.501, 8.972, 11.509], [9.564, 5.928, 6.194], [6.467, 1.487, 12.511], [0.152, 10.073, 6.239], [9.798, 2.845, 10.014], [6.341, 6.745, 10.546], [8.408, 1.641, 5.944], [4.251, 2.934, 7.389], [5.741, 6.997, 7.615], [2.414, 10.048, 14.78], [5.97, 5.375, 7.536], [7.142, 5.053, 6.473], [3.892, 8.995, 10.181], [5.689, 0.572, 6.207], [8.088, 7.968, 7.07], [10.138, 7.206, 8.504], [9.811, 3.538, 13.751], [0.17, 3.727, 12.378], [5.951, 5.162, 10.491], [8.391, 1.663, 7.579], [3.501, 3.532, 10.335], [6.766, 9.087, 9.056], [2.854, 0.858, 6.252], [1.548, 0.157, 5.58], [4.211, 0.313, 5.537], [1.538, 0.237, 9.996], [10.332, 7.122, 10.086], [5.742, 8.045, 18.923], [4.296, 4.955, 10.46], [7.294, 0.82, 14.938], [1.882, 3.686, 10.412], [4.683, 4.481, 7.089], [7.416, 7.567, 11.473], [2.581, 0.14, 13.289], [5.887, 5.888, 14.911], [8.725, 2.365, 13.397], [3.076, 2.492, 6.327], [7.18, 2.042, 13.861], [0.031, 5.551, 10.489], [6.43, 4.784, 8.972], [8.955, 7.711, 10.787], [9.149, 4.119, 7.985], [5.838, 6.672, 16.29], [2.651, 0.53, 7.862], [1.579, 1.386, 13.316], [9.586, 7.378, 6.971], [9.504, 0.503, 5.546], [8.792, 3.213, 5.546], [6.974, 1.133, 5.356], [4.118, 2.591, 11.496], [6.045, 9.573, 6.701], [5.028, 1.298, 11.831], [5.433, 1.809, 7.243], [8.686, 4.574, 6.491], [6.469, 3.32, 14.427], [8.464, 0.529, 16.044], [0.318, 3.963, 10.801], [1.196, 0.878, 8.496], [6.635, 4.457, 11.724], [10.424, 8.464, 6.074], [1.166, 2.214, 21.082], [3.039, 4.837, 19.019], [1.18, 7.575, 21.109], [3.024, 3.585, 20.635], [9.925, 0.936, 22.982], [2.917, 8.676, 20.664], [8.113, 7.946, 20.91], [0.848, 5.0, 17.523], [1.097, 1.19, 19.24], [8.218, 1.384, 19.154], [1.348, 6.095, 19.123], [4.61, 6.146, 19.296], [6.425, 4.715, 24.37], [2.889, 7.43, 19.073], [4.676, 8.667, 24.735], [4.494, 10.027, 20.653], [4.677, 7.299, 23.264], [7.918, 9.863, 17.018], [2.921, 3.464, 22.784], [6.425, 6.182, 22.976], [9.928, 3.464, 22.788], [9.925, 4.713, 24.373], [2.923, 0.935, 22.979], [8.221, 6.059, 18.643], [4.672, 3.418, 24.735], [1.178, 8.663, 24.736], [4.696, 2.304, 21.183], [9.924, 6.183, 22.98], [6.831, -0.074, 19.576], [1.177, 3.417, 24.747], [1.174, 0.606, 24.797], [8.175, 0.61, 24.796], [4.791, 5.958, 17.281], [8.171, 5.861, 24.794], [6.432, 3.462, 22.787], [4.676, 0.608, 24.789], [8.277, 2.295, 21.046], [4.676, 2.049, 23.264], [6.432, 8.712, 22.781], [9.948, 3.68, 20.803], [1.174, 7.298, 23.262], [1.174, 5.86, 24.794], [8.176, 7.3, 23.262], [10.227, 3.452, 17.068], [1.128, 4.802, 20.646], [1.069, 1.691, 17.24], [9.713, 0.072, 19.616], [6.416, 2.475, 19.121], [9.925, 9.96, 24.368], [6.049, 9.3, 17.404], [3.039, 2.025, 19.234], [4.857, 0.307, 17.648], [2.927, 6.184, 22.98], [6.427, 9.964, 24.366], [9.927, 8.713, 22.78], [1.682, 9.904, 19.778], [6.278, 8.819, 20.691], [10.018, 7.159, 18.96], [1.174, 2.051, 23.271], [8.177, 2.053, 23.269], [2.924, 9.96, 24.366], [8.18, 3.418, 24.746], [8.659, 1.793, 17.074], [4.685, 7.475, 21.134], [2.924, 4.712, 24.371], [6.429, 0.934, 22.977], [8.594, 4.982, 20.426], [4.677, 5.86, 24.797], [8.178, 8.667, 24.738], [4.898, 1.132, 19.483], [2.924, 8.712, 22.779], [8.684, 4.6, 17.496], [9.791, 7.499, 15.345], [9.996, 8.654, 20.458], [5.376, 0.546, 10.416], [6.466, 5.41, 19.327], [9.065, 4.884, 14.15], [4.214, 3.275, 16.306], [9.813, 0.09, 15.285], [1.053, 1.0, 15.297], [7.283, 6.977, 17.04], [6.464, 3.864, 20.677], [5.303, 8.211, 15.974], [9.494, 0.102, 11.861], [10.014, 2.679, 19.04], [7.133, 5.095, 13.616], [4.172, 7.574, 13.362], [4.636, 4.787, 20.9]]}, "run_times": ["melt and quench of 2 cells with the learned potential PET-MAD, 64 runs (160 atoms): 2,066 to 4,854 s each on 4 vCPUs (AMD EPYC, Intel Xeon).", "r²SCAN relaxation, 127 runs (160 atoms): 124 to 1,353 s each on 16 vCPUs (AMD EPYC, Intel Xeon).", "HSE06 single point, 4 runs (160 atoms): 469 to 1,361 s each on 16 vCPUs (AMD EPYC, Intel Xeon)."]}